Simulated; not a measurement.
{"formula": "K2SrCeTe4", "space_group": "P2/m", "property": "Bader charges", "method": {"name": "r²SCAN+rVV10, with Bader's analysis of the density", "program": "our DFT code", "known_error": "In our tests on over 100 crystals, our DFT code's and VASP's mean charges of an element differed by 0.01 e in the median, and by about 0.3 e at most, in perchlorates, where our DFT code's match a calculation with all the electrons."}, "notes": ["Sites are numbered by element in the order of the structure's list, and are given only where an element's atoms differ by 0.05 e or more.", "A Bader charge is not an oxidation state: in a salt it's usually smaller, and in an alloy it also counts how the atoms share the space.", "Our own script averages the atoms' charges, and gives any maximum of the density on a bond between two like atoms of a non-metal or metalloid to those atoms.", "The values leave out spin–orbit coupling.", "The remaining notes are on the crystal's structure and ground state.", "r²SCAN leaves the 4f electron of trivalent Ce at the Fermi level, which can make an insulator a metal. A partly filled 4f shell has several states in r²SCAN, and a calculation can end in one that is up to 0.1 eV per atom above the lowest.", "Without spin–orbit coupling, a narrow gap in r²SCAN+rVV10 of a compound of Sb, Te, Hg or Tl can be too wide as well as too narrow.", "With spin–orbit coupling a gap in r²SCAN+rVV10 is usually too narrow, so it needn't be nearer the real one than the gap without."], "caution": "The crystal's structure or ground state is in some doubt; see the notes after the results.", "structure": {"cell": {"a": 8.055, "b": 4.659, "c": 8.475, "beta": 108.25}, "sites": [["K", "1a", 0, 0, 0], ["K", "1e", 0.5, 0.5, 0], ["Sr", "1f", 0, 0.5, 0.5], ["Ce", "1g", 0.5, 0, 0.5], ["Te", "2m", 0.2608, 0, 0.7191], ["Te", "2n", 0.2786, 0.5, 0.2864]], "relaxed_in": "r²SCAN+rVV10", "starting_structure": "a calculated one from the Alexandria database"}, "values": {"mean_charges_e": {"K": 0.8, "Sr": 1.47, "Ce": 1.73, "Te": -1.2}, "charges_of_unlike_sites_e": {"Te1": -1.23, "Te2": -1.16}, "mean_basin_volumes_Å3": {"K": 22.8, "Sr": 20.4, "Ce": 21.8, "Te": 53.6}}, "ground_state": {"method": "r²SCAN+rVV10", "program": "our DFT code", "energy_above_hull_meV_per_atom": 43, "magnetic_order": "none"}, "notes_on_the_results": {"notes": ["The remaining notes are on the crystal's structure and ground state.", "Its Ce comes out tetravalent, with no moment, which is doubtful in a compound without N, O, F or Cl: in our tests Ce was trivalent in all 30 such compounds that had a gap and a measured structure, though most of their formulas ask for that. So the real crystal, if it exists, may have moments on Ce, and then a narrower gap or none, whatever the method's usual error."]}, "run_times": {"this_property": ["Our DFT code, r²SCAN+rVV10 single point with Bader charges (8 atoms, 140 k-points): 1.8 min on 4 vCPUs (Intel Xeon)."]}}